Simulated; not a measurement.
{"formula": "Tb2Fe2Si2C", "space_group": "C2/m", "property": "magnetic moments under pressure", "method": {"name": "r²SCAN, from cells of slightly less and more volume with the shape and atoms relaxed, at 0 K", "program": "our DFT code", "known_error": "In our tests of r²SCAN on three strongly magnetic metals, the net moment's fall with pressure was within 12% of the measured one in two of them, but three times too small in YFe₂, and in 29 crystals whose d ln m/d ln V was 1 or more, another meta-GGA found no magnetic order in half, and typically differed by a factor of two in the rest; none of those tests used our PAW files with 4f in the core."}, "notes": ["The remaining notes are on the crystal's structure and ground state.", "Tb is calculated as trivalent, with its 4f electrons held in the core, so their moment and levels are left out. Its PAW file is pslibrary's, regenerated with an added f projector that was set by agreement with VASP.", "r²SCAN can give a metal moments that are too large, or that the real one lacks, and can choose the wrong order."], "caution": "The crystal's structure or ground state is in some doubt; see the notes after the results.", "structure": {"cell": {"a": 10.725, "b": 3.949, "c": 6.829, "beta": 130.26}, "sites": [["Tb", "4i", 0.4415, 0, 0.7073], ["Fe", "4i", 0.2005, 0, 0.0974], ["Si", "4i", 0.1602, 0, 0.7155], ["C", "2a", 0, 0, 0]], "relaxed_in": "r²SCAN", "starting_structure": "a calculated one from the Materials Project"}, "values": {"log_moment_slope_with_log_volume": 3.44, "hydrostatic_bulk_modulus_GPa": 106}, "ground_state": {"method": "r²SCAN", "program": "our DFT code", "energy_above_hull_meV_per_atom": 0, "magnetic_order_without_4f_moments": "antiferromagnetic"}, "notes_on_the_results": {"notes": ["With 2% less and more volume (steps of 0.02 in ln V), and the shape and atoms relaxed, in the same magnetic order, the pressure changes by +2.20 and −2.05 GPa, which is a bulk modulus of 106 GPa. Each 1% of volume changes a by 0.38%, b by 0.24% and c by 0.36%, and the angles too.", "The integral of the spin density's size, which is 0.58 μB per atom, changes by −7.41% when squeezed and by +6.33% when stretched, so d ln m/d ln V is 3.44.", "The remaining notes are on the crystal's structure and ground state.", "Learned potentials relaxed some other structures of this formula and put them higher, and DFT didn't calculate them, so one may still be lower.", "In its magnetic order, a distortion shifts atoms by up to 0.02 Å, which is averaged out in the structure that is given."]}, "run_times": {"this_property": ["Our DFT code, r²SCAN relaxation in a fixed cell, 11 runs (14 atoms, 486 k-points, spin-polarised): from 63 s (3 steps) to 1.9 min (4 steps) on 16 vCPUs (AMD EPYC), summing to 16 min."]}}